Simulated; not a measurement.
{"formula": "LaZnSn", "space_group": "P6_3/mmc", "property": "Seebeck coefficient against doping and temperature", "of": {"carriers": "electrons"}, "method": {"name": "Boltzmann equation at a constant relaxation time, on r²SCAN's bands with spin–orbit coupling", "program": "The DFT code and BoltzTraP2 26.3.1", "known_error": "In our tests on six undoped semimetals at 300 K, it had the wrong sign in four, and missed the measured coefficients by 9 to 177 μV/K. In later tests with the DFT code on ScAs and WSi₂, whose bands overlap by over 1 eV, it had the right signs, and missed their small coefficients by up to 7 μV/K. Our only test on a doped crystal whose bands overlap by over 0.1 eV in r²SCAN was Cu₃SbSe₄, which is really a semiconductor, and there it missed measured coefficients by up to 340 μV/K. Our checks add no k-points between the lines that a note describes, so a value can occasionally be off by several times what they show, above all where many bands cross near an edge, as in a supercell."}, "notes": ["Each mass is that of one parabolic band with as many electrons and the same conductivity or Seebeck coefficient. Those are of the electrons alone, and count the undoped crystal's own among them.", "The values without an axis are for grains of all orientations side by side.", "While one sign of carrier conducts, the coefficient depends on how the relaxation time changes with energy, and not on its length. The second set of values has scattering in proportion to the density of states, which in doped crystals missed measurements by more, nearly always falling short, and sometimes had the wrong sign. Among undoped semimetals it had the measured sign in CoSi, NbP, NbAs, TaAs and ScAs, but on r²SCAN's bands not in Fe₂VAl.", "Doping only moves the Fermi level in the static crystal's bands, which is crude at 10²¹ per cm³. Phonon drag and polarons are left out, and whether the crystal can be so doped or so heated isn't calculated."], "caution": "Some of these results are doubtful; see the notes after them.", "structure": {"cell": {"a": 4.581, "c": 17.359}, "sites": [["La", "2a", 0, 0, 0], ["La", "2b", 0, 0, 0.25], ["Zn", "4f", "1/3", "2/3", 0.1557], ["Sn", "4f", "1/3", "2/3", 0.617]], "relaxed_in": "r²SCAN", "starting_structure": "a calculated one from the Materials Project"}, "values": {"net_doping_per_cm3": [1e+18, 1e+19, 1e+20, 1e+21], "seebeck_coefficient_microvolt_per_K": {"300 K": [-22, -22, -22, -19], "600 K": [-37, -37, -38, -34], "900 K": [-42, -42, -44, -43]}, "seebeck_coefficient_with_scattering_by_density_of_states_microvolt_per_K": {"300 K": [-3, -3, -4, 1], "600 K": [3, 3, 1, 5], "900 K": [8, 8, 8, 10]}, "seebeck_coefficient_by_axis_microvolt_per_K": {"a": {"300 K": [-22, -22, -22, -21], "600 K": [-38, -38, -39, -37], "900 K": [-44, -44, -46, -49]}, "c": {"300 K": [-20, -20, -20, -12], "600 K": [-33, -33, -32, -18], "900 K": [-36, -36, -36, -21]}}, "conductivity_over_relaxation_time_1e18_per_ohm_m_s": {"300 K": [50, 50, 53, 77], "600 K": [51, 51, 53, 75], "900 K": [52, 52, 54, 72]}, "conductivity_over_relaxation_time_by_axis_1e18_per_ohm_m_s": {"a": {"300 K": [59, 60, 63, 92], "600 K": [60, 61, 63, 90], "900 K": [63, 63, 65, 88]}, "c": {"300 K": [32, 32, 33, 45], "600 K": [32, 32, 33, 43], "900 K": [32, 32, 33, 40]}}, "undoped_seebeck_coefficient_microvolt_per_K": {"300 K": -22, "600 K": -37, "900 K": -42}, "undoped_seebeck_coefficient_with_scattering_by_density_of_states_microvolt_per_K": {"300 K": -3, "600 K": 3, "900 K": 8}, "undoped_seebeck_coefficient_by_axis_microvolt_per_K": {"a": {"300 K": -22, "600 K": -38, "900 K": -44}, "c": {"300 K": -20, "600 K": -33, "900 K": -36}}, "undoped_conductivity_over_relaxation_time_1e18_per_ohm_m_s": {"300 K": 50, "600 K": 51, "900 K": 52}, "undoped_conductivity_over_relaxation_time_by_axis_1e18_per_ohm_m_s": {"a": {"300 K": 59, "600 K": 60, "900 K": 63}, "c": {"300 K": 32, "600 K": 32, "900 K": 32}}, "undoped_carriers_of_each_sign_per_cm3": {"300 K": 4e+20, "600 K": 4.3e+20, "900 K": 4.9e+20}, "fermi_level_above_the_conduction_band_bottom_eV": {"300 K": [0.15, 0.15, 0.17, 0.3], "600 K": [0.14, 0.15, 0.16, 0.29], "900 K": [0.13, 0.13, 0.15, 0.27]}, "conductivity_mass_in_electron_masses": {"300 K": [0.44, 0.45, 0.46, 0.56], "600 K": [0.48, 0.48, 0.49, 0.6], "900 K": [0.54, 0.54, 0.55, 0.66]}, "seebeck_mass_in_electron_masses": {"300 K": [1.1, 1.1, 1.1, 1.1], "600 K": [1.2, 1.2, 1.2, 1.1], "900 K": [1.1, 1.1, 1.1, 1.1]}, "highest_power_factor_over_relaxation_time_1e10_W_per_m_K2_s": {"300 K": null, "600 K": 9.0, "900 K": 14}, "doping_at_that_power_factor_per_cm3": {"300 K": null, "600 K": 6e+20, "900 K": 8e+20}, "seebeck_coefficient_at_that_power_factor_microvolt_per_K": {"300 K": null, "600 K": -37, "900 K": -45}, "overlap_of_these_bands_eV": 0.69}, "ground_state": {"method": "r²SCAN", "program": "dft", "energy_above_hull_meV_per_atom": 0, "magnetic_order": "none"}, "notes_on_the_results": {"notes": ["The undoped crystal's own electrons and holes change the coefficient by 10 μV/K or more up to 10²¹ per cm³ at 300 K, up to 10²¹ at 600 K and up to 10²¹ at 900 K, and the second set's often at heavier doping and lower temperature too. Those values hang on the overlap, and on giving electrons and holes the same relaxation time. r²SCAN can close a real gap. HSE06 gives these bands no gap.", "The bands have an overlap of 0.69 eV, against an overlap of 0.70 eV without spin–orbit coupling. A narrow gap or an overlap can change much with the method, and these results with it. r²SCAN puts empty f bands too low and filled ones too high, so these results would be unreliable if the narrow f bands of La lay near a band edge, which this calculation doesn't tell.", "The sums count the calculated bands' states within 1.2 eV of the band edges, with BoltzTraP2's limit on the Fermi function's argument (fd._FD_XMAX) set to 60. For the second set, our script finds the mean squared velocity at each energy in bins of 0.005 meV, on up to eight randomly shifted k-meshes. Some of the higher conduction bands in that range were left out, which can make the values at 900 K slightly off.", "BoltzTraP2 interpolated the bands from 1,267 k-points that symmetry leaves distinct, and misses further points near the edges by about 2 meV. The crystal's lattice planes lie up to 17.4 Å apart, so each k-point near a band edge was put on a line of 12 across the zone, at right angles to those planes. As a check, the sums were repeated with lines of half as many, and with a Fourier series that is smoother from one line to the next, and on a coarser mesh of the interpolated bands, each time with other random shifts. That changes the given tables of Seebeck coefficients and conductivities by 5% or less, with a coefficient's size taken as at least 86 μV/K and at most 500. Any that it changes by over 5%, or doesn't give, is null, as is an axis's coefficient wherever its conductivity is. So is any mass or power factor that rests on one, or itself changes by over 10%, or whose best doping isn't settled.", "If the real crystal has a gap, even HSE06 may leave it too narrow or closed, since the structure was relaxed without one, which can move the bonds that set it.", "The undoped values hang on the overlap, and the coefficient above all on the assumption that electrons and holes have the same relaxation time. At 600 and 900 K the two sets disagree even in its sign, so the bands alone don't settle it.", "The highest power factor is sought among the dopings of 10¹⁷ to 10²¹ per cm³ that give the coefficient the carriers' own sign, and leave the Fermi level within 0.5 eV of the overlap. At 600 and 900 K its coefficient is under 100 μV/K in size, so the carriers' own conduction of heat would leave a poor thermoelectric."]}, "run_times": {"this_property": ["r²SCAN+SOC single point with band energies, 8 runs (12 atoms, 243 k-points): from 26 s (bands at 20 k-points) to 3.5 min (bands at 203 k-points) on 16 vCPUs, summing to 17 min.", "BoltzTraP2, band interpolation and Boltzmann transport, 4 runs (12 atoms, 23 bands): from 56 s to 1.7 min (both of those: 1,267 irreducible k-points) on 4 vCPUs (AMD EPYC), summing to 5.8 min.", "Together these used 5.0 vCPU-hours."]}}